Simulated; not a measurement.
{"step": "Ge–H → bare Ge + H in a nearby bond, in a cell of charge +1", "site": "a dangling bond on Ge, backed by two Si and one Ge", "place": "0.5 Å into the Si₀.₅Ge₀.₅ from interface 2, relaxed Si₀.₅Ge₀.₅(001) under SiO₂", "stack": "SiO₂ on relaxed Si₀.₅Ge₀.₅(001)", "series": ["H that leaves one passivated site, to end in a nearby bond (at H112, a dangling bond on Ge, backed by two Si and one Ge) in a stack of SiO₂ on relaxed Si₀.₅Ge₀.₅(001), by the charge", "the step X–H → bare X + H in a nearby bond, in a cell of charge +1 (X is the site's own atom), at the dangling bonds in a stack of SiO₂ on relaxed Si₀.₅Ge₀.₅(001)", "X–H → bare X + H in a nearby bond, in a cell of charge +1 (X is the site's own atom), at the dangling bond that H112 leaves in a stack of SiO₂ on relaxed Si₀.₇₅Ge₀.₂₅(001), and in stacks of the same bonding, by the channel's share of Ge"], "model": "The clean cell has 212 atoms and is 11.1 × 11.1 Å in the plane. It repeats 18 Å of Si₀.₅Ge₀.₅ and 12 Å of amorphous SiO₂, with no vacuum. In the plane the Si₀.₅Ge₀.₅ has r²SCAN's lattice constant (a = 5.550 Å). The alloy is ordered, but its atoms that bond to the film's anions are all Si, and those that bear H are Ge. Its band edges are those of a 16-atom cell, which in r²SCAN lay within 0.06 eV (about 10% of the gap) of the mean of six random 64-atom ones. The film is one small, fully bonded network of about 2.2 g/cm³, which stands in for the glass. The channel's atoms with one, two and three bonds to O number 5, 2 and 1 at interface 1, and 4, 3 and 2 at interface 2. The cell is one of 48 networks that were annealed by switching bonds under a model of springs, with four H atoms on chosen sorts of site. The learned potential PET-MAD relaxed the lowest, and r²SCAN chose among eight for a low energy, a clean gap, a small field in the channel and a usual density. The cell was aged until 47 anneals and pushes with PET-MAD proposed nothing that r²SCAN put 0.01 eV lower. r²SCAN then relaxed its atoms and its period. A real interface has many local structures, and this is only one.", "method": "Plane-wave PAW DFT in our DFT code, with waves that fade out about a cutoff of 510 eV and end at 561, the one k-point (¼, ¼, ¼) and 0.01 eV of Gaussian smearing. A model of springs sketched routes for this step, with its possible partners and the sides from which they meet. A learned potential followed those, and proposed 3 routes. The meta-GGA r²SCAN took a single point at each one's top, and relaxed the ends of each, with all atoms free in a fixed lattice. It ran a climbing-image nudged elastic band of five inner images on 3 of them, and the one with about the lowest top is given, with a preference for the named bonds and for low ends. The screened hybrid HSE06 then relaxed that route's ends and band again. The values in the double range-separated hybrid HISS are single points on HSE06's structures. A charge's periodic images are removed by this study's own solution of Komsa and Pasquarello's model for layered dielectrics. A band edge is the bulk's in the same functional, lined up by the potential in its layer. Every functional's start, top and end were solved with a search for lower electronic states. This is one step at one site of one model, and another mechanism can be lower. The energies have no vibrations, tunnelling or temperature.", "known_errors": "Against 10 measured activation energies of H₂'s reaction with dangling bonds and of the H's loss, with zero-point terms, HSE06 was 0.35 eV off on average (16% of their size). That missed our marks, but beat predicting no change between like cases. The others' mean misses were: HISS 0.36 eV (17%), r²SCAN 0.39 eV (18%). At the Si and Ge of a channel, its barriers counted from H₂ in the gas were on average 0.33 eV too low (21%), and its energies to free an H atom 0.48 eV too high (18%). Some of the measured barriers count from H₂ dissolved in the oxide, which could move that first error by 0.1 eV (6%) either way. Those are all in Si, SiGe, SiC or SiO₂, and no other material's, passivant's or step's energy was checked. This stack's HSE06 barrier for electrons from Si₀.₅Ge₀.₅ into amorphous SiO₂, as a mean over its interfaces, is 0.82 eV (27%) under one laboratory's measurement. In 162 cases drawn at random, a wider search from another seed found a top over 0.1 eV lower in r²SCAN for 11, by up to 1.05 eV (65% of its barrier). In 124 cases, VASP's r²SCAN barrier on the same structures differed by 0.01 eV on average (0.9%).", "notes": ["In r²SCAN another route's end, with the products placed otherwise, lies 0.11 eV under this one's, so the barrier from there is that much higher.", "In HSE06, HISS and r²SCAN the start has a hole in the stack's own bands, or on atoms further from the site. Its energy then may depend on this thin cell, so no barrier or reaction energy uses it."], "conventions": "The reaction energy is the end's less the start's. Each is this route's own local minimum, with the reactants or the products side by side, and their lowest form can lie well under it. Atoms keep their numbers in the clean stack, but for added ones and the site's own H, which follow those, and z runs across the layers. Each near atom is given in one periodic image, so a bond may cross the cell's edge. An IAO charge is an atom's charge in our DFT code's intrinsic atomic orbitals. This thin cell's gap is wider than the bulk's, so it can hold a carrier on atoms that it would leave in a thick layer.", "bonds_in_HSE06": {"broken": ["Ge5–H213", "Si8–Si14"], "formed": ["Si8–H213", "Si14–H213"]}, "reverse_barrier_eV": {"HSE06": 0.56, "HISS": 0.67, "r²SCAN": 0.54}, "eV over the neutral passivated site alone and a hole at the valence edge of Si₀.₅Ge₀.₅": {"top": {"HSE06": 2.5, "HISS": 2.56, "r²SCAN": 2.6}, "end": {"HSE06": 1.94, "HISS": 1.89, "r²SCAN": 2.06}}, "paths": {"HSE06": {"distance_along_it_angstrom": [0.0, 0.63, 1.71, 2.28, 3.0, 4.0, 4.84], "uncorrected_energy_eV": [0.0, 0.14, 1.44, 1.46, 1.99, 1.57, 1.42], "lengths_angstrom": {"Ge5–H213": [1.52, 1.52, 1.57, 1.66, 2.14, 2.89, 3.33], "Si8–Si14": [2.33, 2.33, 2.34, 2.33, 2.51, 3.01, 2.99], "Si8–H213": [3.89, 3.39, 2.74, 2.56, 1.91, 1.56, 1.57], "Si14–H213": [3.27, 2.96, 2.01, 1.69, 1.56, 1.56, 1.6]}}, "r²SCAN": {"distance_along_it_angstrom": [0.0, 0.82, 2.05, 3.0, 3.64, 4.36, 4.9], "uncorrected_energy_eV": [0.0, 0.29, 1.53, 2.07, 1.81, 1.59, 1.52], "lengths_angstrom": {"Ge5–H213": [1.52, 1.52, 1.65, 2.16, 2.67, 3.1, 3.33], "Si8–Si14": [2.33, 2.34, 2.32, 2.51, 2.88, 3.05, 3.0], "Si8–H213": [3.89, 3.18, 2.68, 1.89, 1.59, 1.56, 1.57], "Si14–H213": [3.26, 2.76, 1.73, 1.56, 1.55, 1.58, 1.6]}}}, "hydrogen's_vibrations_in_r²SCAN": {"moving_atoms_with_all_others_held": ["H213"], "harmonic_modes_per_cm": {"start": [547, 633, 2145], "top": ["474i", 597, 1831], "end": [621, 916, 2031]}, "zero_point_energy_to_add_eV": {"barrier": {"H": -0.056, "D": -0.039}, "reverse_barrier": {"H": -0.071, "D": -0.05}, "reaction_energy": {"H": 0.015, "D": 0.011}}}, "rates": {"about": "Estimates as (kT/h) exp(−barrier/kT), with any zero-point term above, and with no entropy or tunnelling. They are for atoms that already lie as at that end, so the supply of a reactant isn't in them. A barrier under 0.15 eV has none, nor has a path with no top between its ends, or an end that is held or that lies over a dip. The isotope ratio is from the harmonic partition functions of the modes above. An error of 0.1 eV is a factor of 18 at 125 °C, and of 6 at 400 °C.", "reverse at 125 °C": {"log10_per_second": {"HSE06": 6.7, "HISS": 5.3, "r²SCAN": 7.0}, "spread_in_decades": 1.7, "rate_over_that_with_D_for_every_moving_H": 1.9}, "reverse at 400 °C": {"log10_per_second": {"HSE06": 9.5, "HISS": 8.7, "r²SCAN": 9.6}, "spread_in_decades": 0.9, "rate_over_that_with_D_for_every_moving_H": 1.6}}, "electrons_in_HSE06": {"gap of Si₀.₅Ge₀.₅, eV": 0.93, "start": {"iao_charges": {"H213": -0.01, "Ge5": -0.03, "Si8": 1.08, "Si14": -0.04}, "hirshfeld_spins": {"Ge22": 0.02, "Ge37": 0.02, "Ge35": 0.02, "Si21": 0.02}}, "top": {"iao_charges": {"H213": 0.05, "Ge5": -0.04, "Si8": 1.13, "Si14": 0.06}, "hirshfeld_spins": {"Ge5": 0.56}, "localised orbitals over the valence edge of Si₀.₅Ge₀.₅": [{"eV": 0.26, "spin": "down", "filling": 0.0, "largest_shares": {"Ge5": 0.36, "Si14": 0.08, "H213": 0.07, "Si23": 0.06}}]}, "end": {"iao_charges": {"H213": -0.15, "Ge5": -0.07, "Si8": 1.27, "Si14": 0.24}, "hirshfeld_spins": {"Ge5": 0.57}, "localised orbitals over the valence edge of Si₀.₅Ge₀.₅": [{"eV": 0.24, "spin": "down", "filling": 0.0, "largest_shares": {"Ge5": 0.42, "Si14": 0.09}}]}}, "ends_in_HSE06": {"start": [{"atom": "H213", "bonds_angstrom": {"Ge5": 1.522}}, {"atom": "Ge5", "bonds_angstrom": {"H213": 1.522, "Si14": 2.419, "Si4": 2.425, "Ge13": 2.477}, "bond_angles_degrees": [101.5, 108.5, 109.8, 111.3, 111.9, 113.7]}, {"atom": "Si8", "bonds_angstrom": {"O207": 1.63, "O144": 1.635, "Si14": 2.325, "Ge11": 2.413}, "bond_angles_degrees": [105.9, 107.2, 107.7, 108.1, 110.9, 116.4]}, {"atom": "Si14", "bonds_angstrom": {"Si8": 2.325, "Si23": 2.33, "Ge22": 2.413, "Ge5": 2.419}, "bond_angles_degrees": [98.4, 104.9, 108.3, 112.0, 113.2, 120.1]}], "end": [{"atom": "H213", "bonds_angstrom": {"Si8": 1.571, "Si14": 1.605}, "bond_angles_degrees": [140.3]}, {"atom": "Ge5", "bonds_angstrom": {"Si14": 2.39, "Si4": 2.46, "Ge13": 2.474}, "bond_angles_degrees": [93.3, 110.5, 112.9]}, {"atom": "Si8", "bonds_angstrom": {"H213": 1.571, "O144": 1.599, "O207": 1.613, "Ge11": 2.361}, "bond_angles_degrees": [97.0, 97.6, 109.4, 109.5, 119.4, 119.9]}, {"atom": "Si14", "bonds_angstrom": {"H213": 1.605, "Si23": 2.336, "Ge5": 2.39, "Ge22": 2.415}, "bond_angles_degrees": [85.9, 98.6, 110.2, 111.4, 116.9, 125.2]}]}, "near_atoms_in_HSE06_angstrom": {"start": {"H213": [-0.99, 1.49, -1.36], "Si14": [-0.14, -0.03, 1.41], "Si8": [1.56, -1.02, 0.17], "Ge5": [-1.73, 0.96, -0.13], "O207": [0.9, -1.6, -1.21], "O144": [2.58, 0.17, -0.29], "Si23": [-1.39, -1.55, 2.65], "Ge22": [1.22, 1.39, 2.81], "Si4": [-3.38, -0.66, -0.86], "O111": [-3.0, -2.11, -0.23], "O157": [0.15, 3.63, -0.88], "Si136": [1.72, -2.22, -2.45], "Si1": [3.69, 1.29, 0.14], "Ge11": [2.84, -2.73, 1.29], "Ge13": [-2.74, 2.74, 1.27], "O191": [-3.42, -0.78, -2.49], "O200": [3.28, -1.76, -2.43], "O172": [1.76, -3.82, -2.27], "O110": [-4.83, -0.33, -0.19], "Ge29": [-2.84, -0.11, 4.0], "Si32": [0.0, -2.76, 4.13], "Si126": [-0.46, 4.58, -2.07], "O161": [-1.74, 3.89, -2.75], "Ge24": [1.36, -4.11, 2.71], "Si19": [4.26, -1.39, 2.65]}, "top, those over 0.1 Å from the start": {"H213": [0.0, 0.0, 0.0], "Si14": [-0.21, 0.06, 1.54], "Ge5": [-1.84, 1.08, -0.11], "Ge22": [1.32, 1.44, 2.82], "Ge13": [-2.79, 2.82, 1.35]}, "end, those over 0.1 Å from the start": {"H213": [0.61, -1.0, 1.04], "Si14": [-0.36, 0.16, 1.59], "Si8": [1.82, -1.2, 0.07], "O144": [2.51, 0.21, -0.22], "Si23": [-1.48, -1.54, 2.72], "Ge11": [2.97, -2.84, 1.33]}}, "other_routes_in_r²SCAN": ["Its top lies 0.03 eV over the given one's.", "Its top lies 0.17 eV over the given one's."], "run_times": ["r²SCAN relaxation in our DFT code (212 atoms): 49 s on 16 vCPUs (AMD EPYC).", "r²SCAN single point with a search for lower states in our DFT code (212 atoms): 142 s on 16 vCPUs (AMD EPYC).", "sketches of the reaction's routes from a model of springs: 6 s on 2 vCPUs (Intel Xeon).", "searches for saddles and their ends with a learned potential, and not DFT (212 atoms): 29 s on one shared H100.", "r²SCAN single point in our DFT code, 3 runs (212 atoms): 105 to 152 s each on 16 vCPUs (AMD EPYC 9755, Intel Xeon 6975P-C).", "r²SCAN relaxation of a reaction's end in our DFT code, 6 runs (212 atoms): 139 to 249 s each on 16 vCPUs (AMD EPYC, AMD EPYC 9755, Intel Xeon 6975P-C).", "r²SCAN elastic band in our DFT code, 3 runs (212 atoms): 69 to 74 s each on one H100.", "r²SCAN single point with a search for lower states in our DFT code, 3 runs (212 atoms): 13 to 14 s each on one H100.", "HSE06 relaxation in our DFT code (212 atoms): 384 s on 16 vCPUs (AMD EPYC).", "HSE06 single point with a search for lower states in our DFT code, 4 runs (212 atoms): 36 to 38 s each on one H100.", "HSE06 relaxation of a reaction's end in our DFT code, 2 runs (212 atoms): 19 s each on one H100.", "HSE06 elastic band in our DFT code (212 atoms): 209 s on one H100.", "HISS single point with a search for lower states in our DFT code, 3 runs (212 atoms): 48 to 49 s each on one H100.", "HISS single point with a search for lower states in our DFT code (212 atoms): 56 s on one H200.", "r²SCAN displacements of hydrogen in our DFT code, 3 runs (212 atoms): 504 to 533 s each on 16 vCPUs (AMD EPYC 9755, Intel Xeon 6975P-C)."]}